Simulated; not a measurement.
{"formula": "NaAcCd2O4", "space_group": "I4/mmm", "property": "a calculation that gave no result", "of": {"calculation": "an absorption spectrum with spin–orbit coupling", "settings": {"gap": "HSE06", "wavelength": 589, "thickness": 500}}, "method": {"name": "an absorption spectrum with spin–orbit coupling, for the crystal as relaxed in r²SCAN", "program": "dft"}, "notes": ["The remaining notes are on the crystal's structure and ground state.", "The ground state's two gaps alone don't show whether spin–orbit coupling has inverted the bands.", "The gap of an oxide of Zn, Cd, In or tetravalent Sn in r²SCAN is often half the real one.", "With spin–orbit coupling a gap in r²SCAN is usually too narrow, unless the bands are inverted, so it needn't be nearer the real one than the gap without."], "structure": {"cell": {"a": 4.901, "c": 9.762}, "sites": [["Na", "2a", 0, 0, 0], ["Cd", "4d", 0, 0.5, 0.25], ["Ac", "2b", 0, 0, 0.5], ["O", "4c", 0, 0.5, 0], ["O", "4e", 0, 0, 0.2429]], "relaxed_in": "r²SCAN", "starting_structure": "a calculated one from the Alexandria database"}, "ground_state": {"method": "r²SCAN", "program": "dft", "energy_above_hull_meV_per_atom": 61, "magnetic_order": "none"}, "notes_on_the_results": {"notes": ["With spin–orbit coupling r²SCAN's bands have no gap, against 0.26 eV without it, and a metal's spectrum with the coupling hasn't been set up here."]}, "run_times": {"this_calculation": ["r²SCAN single point (8 atoms, 75 k-points): 5 s on 4 vCPUs (Intel Xeon).", "r²SCAN+SOC single point with band energies (8 atoms, 128 k-points, with a search for the band edges over many further k-points): 46 s on 16 vCPUs (Intel Xeon).", "Together these used 13 vCPU-minutes."]}}